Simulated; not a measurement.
{"title": "the first reaction of F₂ near the Si–O back bond of (*O)(*Si)(*SiF)SiF, on Si(100)-(2×1), with one F on each dimer atom", "sort": "an etchant's first reaction at a bond", "process": "chemical etching, by neutral molecules or atoms in a vacuum, with no ions, light or solvent", "equation": "the surface + F₂(g) → F (on a further Si56) + F (on the site's own Si49 and its neighbour Si52), with the surface's Si49–Si52 parted", "notation": "A star marks an atom that is bound to the rest of the solid, a dot a dangling bond, and (g) one molecule or atom in the gas.", "surface": "Si(100)-(2×1), with one F on each dimer atom. An O atom was put into one of the reacting atom's bonds to the solid.", "molecules": ["F₂, fluorine"], "method": {"slab": "The slab was cut from the bulk crystal, with 7 atomic layers and an H-capped back. The lowest 2 layers and their H are held. For this record DFT relaxed all but the 32 held atoms of the slab's 81 (Si₅₆H₁₆OF₈), in a periodic cell of 10.87 by 10.87 Å at 90° (1.18 nm²) that is 25 Å high.", "dft": "Plane-wave PAW DFT, with a cutoff of 570 eV (around which the plane waves fade out), a 2×2 mesh of k-points shifted from Γ by 0.5 and 0.5 of a step, Gaussian smearing of 0.01 eV and a dipole correction. Each gas is one molecule in a box, at the same cutoff. Structures were converged on r²SCAN+rVV10's own forces, to 0.03 eV/Å unless a doubt says otherwise, by our optimiser, in which a learned potential only chooses the next point. Each energy is then a single point with a search for lower electronic states, magnetic ones included. The values in HSE06-D3(BJ), rev-vdW-DF2 and RPBE are such single points on r²SCAN+rVV10's structures, and not those methods' own minima or saddles. RPBE has no dispersion term, so can put a state that dispersion binds, as it does a large adsorbed molecule, far too high. The values on a finer k-mesh are single points on the same structures.", "search": "Paths were searched with the potential PET-MAD (PET-MAD-S 1.6, learned from r²SCAN without spin), with D3(BJ) added. From 3 choices of reacting atoms it relaxed 112 poses with the bonds half made, tried to climb from 22 of them to saddles, and drove the bonds from 10 other starts, and found 10 paths, repeats included. The choices were of these sorts: end on; side on. 2 of the lowest paths were then tried in DFT. The record gives one that runs downhill from the gas if there is one, and otherwise the lowest, preferring those without side reactions. Each saddle has a negative curvature in DFT, and was followed down on both sides. A lower path, or another reaction altogether, may exist. Any barrier between the gas and the path's start wasn't searched for in DFT. Beside those counts, a second search from 40 new starts, with another learned potential, offered DFT no further path. Paths that begin after some other reaction were refused. That was so for 1 of the first search's tries, so another reaction may come first.", "zero_point_terms": "They are harmonic, from the vibrations of 9 atoms at and around the reacting bonds, with all the others held.", "warnings": "The optimiser's points go through the program's interface for dynamics, which can warn of a trajectory's energy whenever the search jumps to an unrelated structure. A real change of electronic state at a given structure shows against its single point, and is then listed as a doubt."}, "known_errors": ["Where 17 saddles from the same search were set against experiments, mostly for small molecules on silicon and metals, r²SCAN+rVV10's energy from the gas was off by 0.38 eV on average (70% of their mean size), and too low in 16. Against seven measured activation energies of eliminations from silanes, halodisilanes and germanes in the gas, r²SCAN+rVV10 with zero-point terms was off by 0.18 eV on average (8%), and missed our mark on the changes between like reactions (0.28 eV off, or about 100% of their mean size). On those molecules ωB97M-V (7%) and CCSD(T) (5%) met our marks. The highest step of one atom's removal didn't predict the measured activation energies of eight whole etches of Si and SiO₂, and missed our mark. Three of those, all by halogens or their atoms, had a stage for which no path to a stable product was found, and the other five were off by 0.8 eV on average (about 80%).", "In a random 44 steps with a whole barrier, a harder search from another seed moved that by a mean 0.04 eV (3%), and lowered no highest saddle by over 0.05 eV, but in two it found only a barrier 0.3 or 0.5 eV (5 or 48%) higher. Of eight with a partial or stray path, it lowered one by 1.05 eV (75% of those barriers' mean). Of 11 with no barrier, it gave a saddle in one. ", "Energies are electronic ones, extrapolated to no smearing, with no zero-point, thermal or entropy terms and no spin–orbit coupling. They hold for this slab and coverage, and the slab's size wasn't varied for this case.", "Only this bond was searched, so the etchant may react more easily at another. "], "doubts": ["Some of these results are doubtful; see the notes after them."], "reacting_bonds": {"mechanism_searched": "A search for the cleavage of just this bond found no path from the whole etchant and surface. So this one asked only for one F–F bond's parting beside it, and the equation tells what followed.", "how_the_search_began": "side on", "bonds_to_break": ["F82–F83"], "pairs_that_the_search_drew_together": ["Si49–F82", "O81–F83"], "bonds_free_to_break_or_stay": ["Si49–O81"]}, "outcome": "One saddle was found on the path.", "values": [{"quantity": "barrier", "definition": "The energy of the saddle less that of the path's start.", "eV": {"r²SCAN+rVV10": 0.0, "HSE06-D3(BJ)": 0.03, "rev-vdW-DF2": 0.0, "RPBE": 0.03, "r²SCAN+rVV10 on a finer k-mesh": 0.0}, "agreement": "The slab's 3 methods with dispersion span 0.03 eV.", "zero_point_term_to_add_eV": {"r²SCAN+rVV10": -0.01}}, {"quantity": "saddle's energy from the gas", "definition": "The energy of the saddle less that of the reactants apart. It's negative where the saddle lies below the gas's level.", "eV": {"r²SCAN+rVV10": -0.18, "HSE06-D3(BJ)": -0.02, "rev-vdW-DF2": -0.11, "RPBE": 0.17, "r²SCAN+rVV10 on a finer k-mesh": -0.18}, "agreement": "The slab's 3 methods with dispersion agree on the sign, and span 0.16 eV, or 89% of r²SCAN+rVV10's value. RPBE, without dispersion, has the opposite sign to r²SCAN+rVV10.", "zero_point_term_to_add_eV": {"r²SCAN+rVV10": 0.01}}, {"quantity": "reverse barrier", "definition": "The energy of the saddle less that of the path's end.", "eV": {"r²SCAN+rVV10": 6.71, "HSE06-D3(BJ)": 6.53, "rev-vdW-DF2": 6.39, "RPBE": 5.92, "r²SCAN+rVV10 on a finer k-mesh": 6.71}, "agreement": "The slab's 3 methods with dispersion span 0.32 eV, or 5% of r²SCAN+rVV10's value.", "zero_point_term_to_add_eV": {"r²SCAN+rVV10": -0.05}}, {"quantity": "largest rise", "definition": "Each method's own largest rise from one state to a later one, between the reactants and the products, among the states that it calculated. In r²SCAN+rVV10 it's from the path's start to the saddle.", "eV": {"r²SCAN+rVV10": 0.0, "HSE06-D3(BJ)": 0.03, "rev-vdW-DF2": 0.0, "RPBE": 0.17, "r²SCAN+rVV10 on a finer k-mesh": 0.0}, "agreement": "The slab's 3 methods with dispersion span 0.03 eV.", "zero_point_term_to_add_eV": {"r²SCAN+rVV10": -0.01}}, {"quantity": "adsorption energy", "definition": "The energy of the path's start less that of the reactants apart. It's negative where the gas binds, before it reacts. Only places near the reacting sites were searched.", "eV": {"r²SCAN+rVV10": -0.18, "HSE06-D3(BJ)": -0.05, "rev-vdW-DF2": -0.1, "RPBE": 0.14, "r²SCAN+rVV10 on a finer k-mesh": -0.18}, "agreement": "The slab's 3 methods with dispersion agree on the sign, and span 0.13 eV, or 72% of r²SCAN+rVV10's value. RPBE, without dispersion, has the opposite sign to r²SCAN+rVV10.", "zero_point_term_to_add_eV": {"r²SCAN+rVV10": 0.02}}, {"quantity": "reaction energy", "definition": "The energy of the path's end less that of the reactants apart. It's negative where the step releases energy. The product is the minimum in which this path ends, and may not be the lowest.", "eV": {"r²SCAN+rVV10": -6.89, "HSE06-D3(BJ)": -6.56, "rev-vdW-DF2": -6.5, "RPBE": -5.76, "r²SCAN+rVV10 on a finer k-mesh": -6.89}, "agreement": "The slab's 3 methods with dispersion agree on the sign, and span 0.39 eV, or 6% of r²SCAN+rVV10's value. RPBE, without dispersion, has the same sign as r²SCAN+rVV10.", "zero_point_term_to_add_eV": {"r²SCAN+rVV10": 0.06}}], "rate_constants": {"about": "log₁₀ of rates in s⁻¹ over one saddle at one site, by harmonic transition-state theory. Each takes its method's energies, and r²SCAN+rVV10's quantum vibrations of the atoms that the zero-point terms cover, with those under 50 cm⁻¹ raised to that. The spread is that of the methods with dispersion. It isn't the whole error, since tunnelling, other paths, anharmonic motion and the other atoms' entropy are left out. None is given where a barrier is too low for the theory, or from a molecule that the method binds by under 3kT. They haven't been checked against measurements, and aren't rates of growth or etching.", "tables": [{"of": "From the gas over the saddle. It's for a free site and an ideal gas at 1 Torr, and holds while adsorbed molecules mostly desorb again. None is given where they would mostly fill the site.", "rates": [{"celsius": 25, "log10_per_second": {"r²SCAN+rVV10": null, "HSE06-D3(BJ)": 3.4, "rev-vdW-DF2": 4.8, "RPBE": 0.2}}, {"celsius": 250, "log10_per_second": {"r²SCAN+rVV10": null, "HSE06-D3(BJ)": 3.5, "rev-vdW-DF2": 4.4, "RPBE": 1.7}}, {"celsius": 600, "log10_per_second": {"r²SCAN+rVV10": 4.7, "HSE06-D3(BJ)": 3.8, "rev-vdW-DF2": 4.3, "RPBE": 2.7}, "spread_in_decades": 0.9}]}, {"of": "Backwards from the path's end over the saddle.", "rates": [{"celsius": 25, "log10_per_second": {"r²SCAN+rVV10": -98.6, "HSE06-D3(BJ)": -95.6, "rev-vdW-DF2": -93.3, "RPBE": -85.3}, "spread_in_decades": 5.3}, {"celsius": 250, "log10_per_second": {"r²SCAN+rVV10": -49.9, "HSE06-D3(BJ)": -48.2, "rev-vdW-DF2": -46.9, "RPBE": -42.3}, "spread_in_decades": 3.0}, {"celsius": 600, "log10_per_second": {"r²SCAN+rVV10": -24.0, "HSE06-D3(BJ)": -23.0, "rev-vdW-DF2": -22.2, "RPBE": -19.5}, "spread_in_decades": 1.8}]}]}, "notes": ["In the potential, 8 of the 10 paths that were found reached the product with no saddle."], "states": {"about": "All of these are r²SCAN+rVV10's, unless a key names another method. An atom's number is its place in the cell, and a bonded neighbour is any atom within about 1.3 times the sum of the covalent radii, which at a saddle can be a mere contact. Energies count from the surface before the step, with any arriving gas far away. An imaginary wavenumber is from DFT's curvature along a direction that the optimiser's model gave, so its size is a lower limit. Bader's charges are left out where their basins were doubtful, and on a slab with covalent bonds between like atoms, where their signs can mislead. Löwdin's are on another scale, and are too positive by the electrons that their orbitals miss, as their mean shows. A slab's gap and edges are those of the whole thin slab at its k-points, surface states and underside included, so they aren't the material's own. Those points omit Γ, so they can overstate even the slab's gap, and serve only to compare states. Where a molecule has no bound empty level, its LUMO is a state of its box. The dipole is the whole cell's, and is positive where its positive end is on top.", "in_order": [{"state": "the surface before the step", "is": "a minimum", "lengths_Å": {"Si49–O81": 1.63}, "bonded_neighbours_Å": {"Si49": "F73 1.59, O81 1.63, Si41 2.35, Si52 2.41", "O81": "Si49 1.63, Si48 1.66"}, "loewdin_charges_e": {"Si49": 1.17, "O81": -0.78, "mean of all atoms": 0.05}, "gap_eV": {"r²SCAN+rVV10": 1.65, "HSE06-D3(BJ)": 2.1}, "band_edges_from_the_vacuum_eV": {"r²SCAN+rVV10": {"highest_filled": -6.83, "lowest_empty": -5.18}, "HSE06-D3(BJ)": {"highest_filled": -7.21, "lowest_empty": -5.11}}, "dipole_e_Å": -1.04, "angles_deg": {"Si49–O81–Si48": 131}}, {"state": "the arriving gas", "is": "a molecule of F₂", "lengths_Å": {"F82–F83": 1.4}, "bonded_neighbours_Å": {"F82": "F83 1.40", "F83": "F82 1.40"}, "loewdin_charges_e": {"F82": 0.02, "F83": 0.02, "mean of all atoms": 0.02}, "homo_lumo_gap_eV": {"r²SCAN+rVV10": 4.73, "HSE06-D3(BJ)": 7.19}}, {"state": "the path's start", "is": "a minimum", "energy_eV": -0.18, "lengths_Å": {"F82–F83": 1.4, "Si49–F82": 3.21, "O81–F83": 3.26, "Si49–O81": 1.63}, "bonded_neighbours_Å": {"Si49": "F73 1.59, O81 1.63, Si41 2.34, Si52 2.41", "O81": "Si49 1.63, Si48 1.66", "F82": "F83 1.40", "F83": "F82 1.40"}, "loewdin_charges_e": {"Si49": 1.16, "O81": -0.78, "F82": 0.01, "F83": 0.04, "mean of all atoms": 0.04}, "gap_eV": {"r²SCAN+rVV10": 0.89, "HSE06-D3(BJ)": 2.07}, "dipole_e_Å": -0.99}, {"state": "the saddle", "is": "a saddle", "energy_eV": -0.18, "lengths_Å": {"F82–F83": 1.41, "Si49–F82": 3.03, "O81–F83": 3.49, "Si49–O81": 1.63}, "imaginary_wavenumber_per_cm": 36, "bonded_neighbours_Å": {"Si49": "F73 1.59, O81 1.63, Si41 2.35, Si52 2.42", "O81": "Si49 1.63, Si48 1.65", "F82": "F83 1.41", "F83": "F82 1.41"}, "loewdin_charges_e": {"Si49": 1.17, "O81": -0.78, "F82": 0.0, "F83": 0.04, "mean of all atoms": 0.04}, "gap_eV": {"r²SCAN+rVV10": 0.68, "HSE06-D3(BJ)": 1.88}, "dipole_e_Å": -0.99}, {"state": "the path's end", "is": "a minimum", "energy_eV": -6.89, "lengths_Å": {"F82–F83": 2.83, "Si49–F82": 1.76, "O81–F83": 2.79, "Si49–O81": 1.58}, "bonded_neighbours_Å": {"Si49": "F73 1.56, F82 1.76, O81 1.58, Si41 2.29", "O81": "Si49 1.58, Si48 1.68", "F82": "Si49 1.76, Si52 1.81", "F83": "Si56 1.67"}, "loewdin_charges_e": {"Si49": 1.57, "O81": -0.78, "F82": -0.4, "F83": -0.51, "mean of all atoms": 0.05}, "gap_eV": {"r²SCAN+rVV10": 1.3, "HSE06-D3(BJ)": 1.72}, "dipole_e_Å": -1.01, "other_bonds_since_the_reactants": "Si52–F82 and Si56–F83 formed, and Si49–Si52 parted"}]}, "structures": {"about": "Positions in Å of the reacting groups and the atoms that hold them, with the vacuum along +z. The minima and saddles are r²SCAN+rVV10's. The slab is periodic in its plane, so two bonded atoms may be printed a cell apart.", "the path's start": "Si41 4.21 6.77 13.72; Si48 1.24 3.95 13.76; Si49 3.58 5.10 15.24; Si52 5.04 3.20 14.99; Si56 0.39 2.11 14.93; F73 3.72 5.61 16.73; O81 2.00 4.77 14.98; F82 2.76 2.83 17.36; F83 1.95 3.73 18.07", "the saddle": "Si41 4.22 6.77 13.72; Si48 1.24 3.95 13.76; Si49 3.57 5.10 15.24; Si52 5.04 3.20 14.99; Si56 0.40 2.12 14.94; F73 3.71 5.62 16.74; O81 2.00 4.79 14.96; F82 2.80 2.85 17.12; F83 2.11 3.46 18.19", "the path's end": "Si41 4.32 6.90 13.66; Si48 1.17 3.99 13.81; Si49 3.30 5.64 15.28; Si52 5.31 2.87 14.89; Si56 0.68 2.28 15.36; F73 3.29 6.15 16.76; O81 1.88 5.15 14.79; F82 4.22 4.16 15.55; F83 1.84 2.87 16.39"}, "notes_on_the_results": {"doubts": ["By the path's end, Si49–Si52 parted too. The search didn't ask for that, and the energies include it."]}, "run_times": ["relaxations with the learned potential PET-MAD and D3(BJ) (81 atoms): 47 s on 8 vCPUs (Intel Xeon).", "r²SCAN+rVV10 relaxation, with the learned potential PET-MAD choosing the steps, 6 runs (81 to 83 atoms): 28 to 90 s each on 16 vCPUs (AMD EPYC).", "r²SCAN+rVV10 single point, with a search for lower electronic states, 10 runs (81 to 83 atoms): 47 to 132 s each on 16 vCPUs (AMD EPYC).", "search for the lowest product with the learned potential PET-MAD and D3(BJ), 2 runs (83 atoms): 120 to 173 s each on 16 vCPUs (AMD EPYC, Intel Xeon).", "search for the step's paths with the learned potential PET-MAD and D3(BJ), 2 runs (83 atoms): 1,665 to 3,581 s each on 16 vCPUs (AMD EPYC).", "starts for a second search with the learned potential PET-MAD and D3(BJ), 2 runs (83 atoms): 202 to 220 s each on 8 vCPUs (AMD EPYC).", "searches for saddles and their ends with a learned potential, and not DFT, 2 runs (83 atoms): 51 to 165 s each on one shared H100.", "r²SCAN+rVV10 relaxation of a molecule in the DFT code, with the learned potential PET-MAD choosing the steps (2 atoms): 16 s on 8 vCPUs (AMD EPYC).", "r²SCAN+rVV10 single point of a molecule in the DFT code, with a search for lower electronic states, 2 runs (2 atoms): 15 to 18 s each on 8 vCPUs (AMD EPYC).", "r²SCAN+rVV10 search for saddles and their ends in the DFT code, with the learned potential PET-MAD choosing the steps (83 atoms): 1,059 s on 16 vCPUs (AMD EPYC).", "rev-vdW-DF2 single point of a molecule in the DFT code, with a search for lower electronic states (2 atoms): 8 s on 8 vCPUs (AMD EPYC).", "RPBE single point of a molecule in the DFT code, with a search for lower electronic states (2 atoms): 5 s on 8 vCPUs (AMD EPYC).", "HSE06-D3(BJ) single point of a molecule in the DFT code, with a search for lower electronic states (2 atoms): 14 s on 8 vCPUs (AMD EPYC).", "rev-vdW-DF2 single point, with a search for lower electronic states (81 atoms): 36 s on 16 vCPUs (AMD EPYC).", "RPBE single point, with a search for lower electronic states (81 atoms): 31 s on 16 vCPUs (AMD EPYC).", "HSE06-D3(BJ) single point, with a search for lower electronic states (81 atoms): 19 s on one H100.", "rev-vdW-DF2 single points on 3 structures in the DFT code, with a search for lower electronic states (83 atoms): 146 s on 16 vCPUs (AMD EPYC).", "RPBE single points on 3 structures in the DFT code, with a search for lower electronic states (83 atoms): 117 s on 16 vCPUs (AMD EPYC).", "HSE06-D3(BJ) single points on 3 structures in the DFT code, with a search for lower electronic states (83 atoms): 67 s on one H100.", "r²SCAN+rVV10 single points on 3 structures in the DFT code, with a search for lower electronic states (83 atoms): 459 s on 16 vCPUs (AMD EPYC).", "r²SCAN+rVV10 force constants by finite differences in the DFT code, 4 runs (81 to 83 atoms): 663 to 808 s each on 16 vCPUs (AMD EPYC 9755).", "r²SCAN+rVV10 force constants by finite differences in the DFT code (2 atoms): 20 s on 8 vCPUs (AMD EPYC).", "search for open lines to the bond with the learned potential PET-MAD and D3(BJ) (83 atoms): 557 s on 16 vCPUs (AMD EPYC)."]}